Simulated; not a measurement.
{"material": "amorphous SiO₂/largely crystalline HfO₂ with an oxide layer of 50% Ga and 50% Sc, at 3.6×10¹⁴ cations/cm²", "family": "thinner and thicker dipole layers between amorphous silica and largely crystalline hafnia", "design": {"dopant": "Sc", "codopant": "Ga", "share": 50, "cations": 4}, "added_cations_1e14_per_cm2": {"Ga": 1.81, "Sc": 1.81}, "method": "Learned potentials made this structure. NEP89 quenched the two films, and PET-MAD relaxed them, and then, with every mass set to 25 u, melted the middle of the stack at 5000 K, held it at 3200 K for 4.5 ps, cooled it to 1400 K in 9 ps and then to 100 K, and relaxed it. r²SCAN at 500 eV (PAW, Γ point, dipole correction) then relaxed it for up to 12 steps, towards 0.12 eV/Å. Atoms tagged 0 stayed where the potentials put them, and those tagged 2 moved as one body. The undoped stacks' and crystalline oxides' values were calculated beforehand in the DFT code, with the same PAW files. A threshold shift is the vacuum step of a blank, which is the same stack with a layer of HfO₂, less this stack's. The blank's layer has as many cations as this one. What HSE06 adds to the blank is taken from a blank with eight. No cell was tested for whether bonds still join the silica to the hafnia.", "check_against_measurements": "At this dose the method failed its check. With La, Al and Y, mean shifts from the blank were 0.165 V off, where predicting no shift gives 0.166, though the three came out in the measured order. From the stack with no layer, which wasn't the check's zero, they were 0.05 V off. The measured values were interpolated or scaled from other doses, and the other elements and quantities are unchecked at this one. No measured shift was compared for Ga. Measured with Sc alone, in other stacks: −0.05 V for a whole film of its oxide, with fixed charge taken out (Adachi et al., ECS Transactions 11(4), 157, 2007).", "limits": "There is no silicon channel, gate metal or fixed charge, and the layer was put at the interface by hand. The potentials have no explicit long-range electrostatics. PET-MAD's energies favour large dipoles more than r²SCAN's do, so it probably exaggerates differences between layers. The slab's free faces can set its gap. The melt's height is fixed by an assumed volume for each oxide, which the added thickness mostly repeats.", "note": "This is one small glass. Its step scatters from glass to glass by 0.6 to 1.2 V, depending on the layer, so only the mean of many is a prediction. A state's shares are as the DFT code divides it among the atoms, and another division would give other shares.", "zero_of_the_shifts": "The blank only adds HfO₂ to HfO₂, which should shift nothing, yet its vacuum step lies 0.21 ± 0.05 V from that of the stack with no layer, for an unknown cause. So the zero of these shifts is unsure by about that much, and those from the blank were mostly more negative than the measured ones. This layer's mean shift is negative from the blank and positive from the stack with no layer, so the calculation doesn't show which way it moves a threshold.", "threshold_shift_of_all_cells_V": {"mean": -0.055, "standard_error": 0.077, "cells": 127, "mean_from_the_stack_with_no_layer": 0.153}, "r2SCAN": {"vacuum_step_hafnia_less_silica_eV": -1.548, "slab_gap_eV": 3.969, "highest_filled_state_shares": {"O": 0.94, "Si": 0.0, "Hf": 0.05, "Sc": 0.0, "Ga": 0.0}, "lowest_empty_state_shares": {"O": 0.4, "Si": 0.0, "Hf": 0.6, "Sc": 0.0, "Ga": 0.0}, "threshold_shift_V": 0.086, "largest_force_left_eV_per_angstrom": 0.099, "dopants": {"Ga": {"effective_coordination_number": 4.39, "oxygen_bond_angstrom": 1.898, "share_of_its_oxygens_on_Si": 0.12, "share_of_its_oxygens_on_Hf": 0.75}, "Sc": {"effective_coordination_number": 4.26, "oxygen_bond_angstrom": 2.002, "share_of_its_oxygens_on_Si": 0.57, "share_of_its_oxygens_on_Hf": 0.43}}, "Si_O_Si_bridges": 44, "oxygens_on_one_Si": 8, "O_O_bonds": 0}, "structure_from_the_learned_potentials": {"cell_angstrom": [10.5, 10.5, 28.0], "elements": "O Si O Si O O Si Si O Si O Si O O O O Si O O O O Si Si O O O Si O O O O O Si O O O O Si O O O O Si O O Si Si Si O O O Si O O Si O O O O O O Si Si O O O O O Si Si Si Si O O O O O Hf O Hf O Hf O O O O Hf O O O Hf O O O Hf Hf O O O O O Hf O O O Hf O O O O O Hf Hf Hf Hf Hf Hf O O Hf O O O O Hf Hf O Hf O O Hf O Hf O O O O Hf Hf Hf O O O O O O Sc O Sc O Ga O O Ga", "tags": "1100011110000011101010000110011010101000100101000000110010011111111111001212111211112212122112111112212212221221121221222122121222221111221212111111111111", "positions_angstrom": [[0.411, 0.162, 16.683], [6.831, 2.091, 11.366], [5.775, 4.204, 5.734], [0.482, 7.724, 6.377], [7.397, 4.171, 7.744], [2.759, 3.595, 10.092], [5.781, 10.109, 11.145], [3.826, 6.727, 11.746], [6.902, 3.523, 12.151], [7.151, 4.893, 6.297], [1.87, 5.605, 8.613], [2.647, 4.184, 8.623], [4.549, 8.046, 6.635], [10.038, 4.964, 7.609], [6.914, 2.515, 9.808], [7.335, 5.197, 10.262], [6.441, 6.492, 9.966], [0.224, 9.252, 5.833], [7.531, 7.7, 9.955], [6.677, 8.81, 7.748], [5.525, 1.173, 11.552], [1.114, 0.074, 6.286], [10.056, 5.0, 5.978], [2.691, 8.866, 8.538], [0.391, 0.531, 7.654], [0.97, 4.406, 11.96], [2.463, 3.923, 11.638], [0.072, 7.45, 7.953], [1.223, 1.496, 5.504], [10.424, 6.088, 10.236], [6.917, 5.272, 16.672], [8.544, 4.627, 5.473], [2.987, 9.129, 10.126], [0.797, 4.043, 5.497], [2.763, 2.44, 12.28], [3.434, 2.932, 5.789], [6.935, 10.234, 10.008], [5.918, 7.465, 7.266], [4.088, 4.281, 7.888], [10.306, 6.548, 5.495], [1.753, 8.274, 15.239], [8.363, 1.619, 7.839], [0.286, 5.98, 8.633], [9.263, 3.355, 10.983], [2.669, 10.062, 6.339], [8.099, 4.419, 11.46], [9.507, 0.617, 8.461], [7.537, 9.067, 9.094], [5.611, 6.534, 8.559], [2.092, 7.518, 6.325], [8.942, 9.605, 8.566], [4.738, 3.371, 6.691], [8.176, 1.295, 11.936], [9.94, 1.109, 9.918], [7.131, 2.637, 8.228], [1.788, 3.089, 7.751], [8.974, 5.472, 12.31], [5.706, 2.26, 7.462], [6.842, 6.506, 6.329], [5.597, 3.771, 15.222], [4.53, 9.526, 10.305], [9.612, 1.791, 11.319], [6.905, 4.776, 15.055], [5.359, 6.684, 11.166], [3.41, 5.187, 12.004], [6.218, 9.215, 12.37], [2.697, 0.286, 13.466], [2.18, 10.363, 10.906], [1.99, 0.961, 12.145], [0.03, 5.752, 11.872], [1.808, 2.898, 6.113], [3.081, 8.616, 6.973], [2.815, 7.655, 10.852], [1.949, 9.004, 22.523], [7.293, 2.535, 17.018], [5.449, 9.002, 22.519], [5.643, 7.692, 18.0], [0.007, 6.603, 18.203], [0.437, 8.453, 17.805], [3.7, 2.605, 22.085], [5.64, 1.248, 14.251], [3.781, 1.534, 18.476], [8.574, 7.743, 17.748], [3.238, 3.355, 18.027], [3.702, 4.074, 20.694], [7.201, 4.073, 20.703], [5.279, 3.851, 17.273], [1.958, 6.561, 22.467], [3.273, 8.453, 17.707], [0.198, 4.077, 20.706], [7.198, 2.6, 22.089], [4.01, 7.48, 13.159], [5.251, 0.016, 18.83], [8.948, 6.56, 22.474], [3.796, 6.627, 18.343], [0.263, 1.342, 18.288], [7.021, 10.068, 17.041], [8.637, 0.538, 15.287], [1.878, 5.742, 18.701], [1.952, 3.753, 22.515], [7.203, 1.348, 20.503], [5.124, 9.332, 17.01], [3.707, 6.602, 20.509], [0.191, 1.351, 20.508], [0.561, 3.111, 17.598], [5.452, 5.192, 20.991], [0.196, 9.323, 20.709], [7.202, 6.601, 20.512], [8.092, 3.739, 14.668], [3.698, 9.322, 20.702], [8.947, 3.752, 22.523], [7.333, 1.934, 15.083], [1.949, 4.295, 16.738], [3.7, 7.854, 22.095], [3.828, 1.613, 14.882], [0.199, 7.856, 22.102], [8.949, 5.192, 20.998], [2.021, 0.46, 18.809], [5.45, 1.308, 22.455], [7.199, 7.853, 22.099], [3.698, 1.348, 20.503], [8.945, 0.471, 18.724], [7.201, 9.32, 20.704], [5.45, 6.558, 22.468], [9.108, 9.504, 16.541], [0.197, 2.604, 22.093], [4.764, 1.744, 16.696], [5.45, 10.436, 20.986], [0.201, 6.603, 20.517], [8.947, 9.004, 22.527], [1.947, 10.44, 20.992], [5.446, 3.75, 22.515], [7.262, 6.425, 18.311], [5.156, 8.637, 15.154], [5.546, 2.592, 18.914], [8.961, 5.404, 18.888], [1.947, 1.312, 22.459], [8.947, 10.44, 20.992], [6.994, 1.169, 18.378], [1.952, 5.193, 20.993], [3.793, 5.428, 16.766], [8.945, 1.31, 22.466], [2.601, 3.146, 15.277], [5.427, 5.312, 18.87], [9.392, 8.207, 15.142], [0.59, 6.774, 12.992], [3.274, 8.985, 14.317], [3.327, 10.36, 16.019], [6.035, 7.741, 13.618], [6.769, 6.033, 14.101], [0.32, 7.15, 14.791], [0.407, 1.384, 12.229], [0.557, 5.895, 16.289], [1.792, 9.319, 16.871]]}, "structure_after_r2SCAN": {"cell_angstrom": [10.5, 10.5, 28.0], "elements": "O Si O Si O O Si Si O Si O Si O O O O Si O O O O Si Si O O O Si O O O O O Si O O O O Si O O O O Si O O Si Si Si O O O Si O O Si O O O O O O Si Si O O O O O Si Si Si Si O O O O O Hf O Hf O Hf O O O O Hf O O O Hf O O O Hf Hf O O O O O Hf O O O Hf O O O O O Hf Hf Hf Hf Hf Hf O O Hf O O O O Hf Hf O Hf O O Hf O Hf O O O O Hf Hf Hf O O O O O O Sc O Sc O Ga O O Ga", "tags": "1100011110000011101010000110011010101000100101000000110010011111111111001212111211112212122112111112212212221221121221222122121222221111221212111111111111", "positions_angstrom": [[0.069, 0.25, 16.601], [6.776, 2.091, 11.343], [5.775, 4.204, 5.734], [0.482, 7.724, 6.377], [7.397, 4.171, 7.744], [2.727, 3.606, 10.103], [5.748, 10.115, 11.132], [3.766, 6.755, 11.74], [6.845, 3.499, 12.167], [7.151, 4.893, 6.297], [1.87, 5.605, 8.613], [2.647, 4.184, 8.623], [4.549, 8.046, 6.635], [10.038, 4.964, 7.609], [6.884, 2.532, 9.798], [7.257, 5.197, 10.299], [6.403, 6.512, 9.985], [0.224, 9.252, 5.833], [7.513, 7.703, 9.96], [6.677, 8.81, 7.748], [5.469, 1.181, 11.509], [1.114, 0.074, 6.286], [10.056, 5.0, 5.978], [2.691, 8.866, 8.538], [0.391, 0.531, 7.654], [0.921, 4.442, 11.968], [2.413, 3.95, 11.645], [0.072, 7.45, 7.953], [1.223, 1.496, 5.504], [10.378, 6.079, 10.221], [6.574, 5.372, 16.617], [8.544, 4.627, 5.473], [2.944, 9.131, 10.124], [0.797, 4.043, 5.497], [2.687, 2.449, 12.293], [3.434, 2.932, 5.789], [6.893, 10.231, 9.983], [5.918, 7.465, 7.266], [4.088, 4.281, 7.888], [10.306, 6.548, 5.495], [1.439, 8.369, 15.184], [8.363, 1.619, 7.839], [0.286, 5.98, 8.633], [9.197, 3.359, 10.984], [2.669, 10.062, 6.339], [8.033, 4.415, 11.48], [9.507, 0.617, 8.461], [7.537, 9.067, 9.094], [5.611, 6.534, 8.559], [2.092, 7.518, 6.325], [8.942, 9.605, 8.566], [4.738, 3.371, 6.691], [8.111, 1.283, 11.91], [9.916, 1.125, 9.913], [7.131, 2.637, 8.228], [1.788, 3.089, 7.751], [8.917, 5.459, 12.321], [5.706, 2.26, 7.462], [6.842, 6.506, 6.329], [5.345, 3.886, 15.104], [4.484, 9.506, 10.343], [9.542, 1.796, 11.306], [6.669, 4.871, 15.011], [5.284, 6.725, 11.14], [3.364, 5.21, 12.019], [6.204, 9.26, 12.373], [2.53, 0.259, 13.414], [2.121, 10.392, 10.846], [1.903, 0.968, 12.089], [-0.042, 5.772, 11.86], [1.808, 2.898, 6.113], [3.081, 8.616, 6.973], [2.736, 7.66, 10.84], [1.57, 9.131, 22.45], [6.926, 2.593, 16.918], [5.07, 9.128, 22.446], [5.264, 7.779, 18.006], [-0.362, 6.694, 18.124], [0.052, 8.549, 17.708], [3.321, 2.731, 22.012], [5.344, 1.322, 14.215], [3.406, 1.685, 18.404], [8.199, 7.814, 17.645], [2.86, 3.5, 17.97], [3.323, 4.201, 20.621], [6.822, 4.199, 20.63], [4.91, 3.967, 17.156], [1.579, 6.688, 22.394], [2.894, 8.528, 17.656], [-0.18, 4.204, 20.633], [6.82, 2.726, 22.016], [3.918, 7.547, 13.134], [4.87, 0.148, 18.753], [8.57, 6.687, 22.401], [3.418, 6.7, 18.271], [-0.103, 1.43, 18.206], [6.677, 10.135, 17.018], [8.292, 0.602, 15.232], [1.498, 5.844, 18.635], [1.574, 3.879, 22.442], [6.824, 1.474, 20.43], [4.778, 9.409, 17.007], [3.329, 6.729, 20.435], [-0.187, 1.478, 20.435], [0.201, 3.185, 17.496], [5.073, 5.318, 20.918], [-0.182, 9.449, 20.636], [6.823, 6.727, 20.439], [7.885, 3.849, 14.698], [3.319, 9.449, 20.629], [8.568, 3.878, 22.45], [7.05, 2.04, 14.99], [1.585, 4.37, 16.634], [3.322, 7.98, 22.022], [3.523, 1.688, 14.79], [-0.18, 7.982, 22.029], [8.57, 5.319, 20.925], [1.656, 0.582, 18.737], [5.072, 1.435, 22.382], [6.82, 7.979, 22.026], [3.319, 1.474, 20.43], [8.588, 0.573, 18.655], [6.822, 9.446, 20.631], [5.072, 6.685, 22.395], [8.771, 9.568, 16.478], [-0.181, 2.731, 22.02], [4.361, 1.917, 16.61], [5.071, 10.563, 20.912], [-0.178, 6.73, 20.444], [8.568, 9.13, 22.454], [1.569, 10.566, 20.918], [5.068, 3.877, 22.442], [6.891, 6.519, 18.252], [4.902, 8.678, 15.172], [5.183, 2.709, 18.81], [8.593, 5.511, 18.825], [1.569, 1.439, 22.386], [8.569, 10.566, 20.919], [6.636, 1.267, 18.298], [1.573, 5.32, 20.92], [3.429, 5.534, 16.666], [8.566, 1.436, 22.393], [2.284, 3.229, 15.205], [5.051, 5.397, 18.792], [9.066, 8.285, 15.053], [0.457, 6.837, 12.968], [3.042, 8.975, 14.311], [3.042, 10.422, 15.975], [5.918, 7.867, 13.68], [6.616, 6.117, 14.033], [0.018, 7.245, 14.729], [0.334, 1.4, 12.214], [0.211, 5.989, 16.218], [1.449, 9.42, 16.801]]}, "run_times": ["melt and quench of 2 cells with the learned potential PET-MAD, 64 runs (154 atoms): 1,962 to 5,348 s each on 4 vCPUs (AMD EPYC, Intel Xeon).", "r²SCAN relaxation, 128 runs (154 atoms): 89 to 797 s each on 16 vCPUs (AMD EPYC, Intel Xeon).", "HSE06 single point, 4 runs (154 atoms): 390 to 873 s each on 16 vCPUs (AMD EPYC, Intel Xeon)."]}